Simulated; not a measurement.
{"formula": "La6P5S", "space_group": "C2/m", "property": "plasma frequency and Fermi velocity", "method": {"name": "r²SCAN+rVV10", "program": "The DFT code and BoltzTraP2 26.3.1", "known_error": "In our tests on 28 metals, its plasma frequencies missed the measured ones by 13% in the median and were mostly too high, most of all in the magnets Fe and FeSn, at 1.7 and 2.6 times the measured."}, "notes": ["BoltzTraP2 interpolated the bands from 553 irreducible k-points. The sums over the Fermi surface are at 300 K, without spin–orbit coupling. The plasma frequency is Drude's, unscreened. All electrons are taken to have one mean free path λ, which isn't calculated. Correlations that make electrons heavier are left out."], "structure": {"cell": {"a": 7.37, "b": 12.771, "c": 7.369, "beta": 109.47}, "sites": [["La", "4i", 0.248, 0, 0.752], ["La", "8j", 0.248, 0.168, 0.2483], ["P", "2a", 0, 0, 0], ["P", "4g", 0, 0.3339, 0], ["P", "4h", 0, 0.1668, 0.5], ["S", "2d", 0, 0.5, 0.5]], "relaxed_in": "r²SCAN+rVV10", "starting_structure": "a calculated one from the Alexandria database"}, "values": {"plasma_frequency_eV": 2.88, "rms_fermi_velocity_1e5_m_per_s": 6.51, "resistivity_times_mean_free_path_1e-16_ohm_m2": 39.2, "lowest_plasma_frequency_eV": 2.81, "highest_plasma_frequency_eV": 2.97, "resistivity_times_mean_free_path_along_best_axis_1e-16_ohm_m2": 36.4, "resistivity_times_mean_free_path_along_worst_axis_1e-16_ohm_m2": 40.8}, "ground_state": {"method": "r²SCAN+rVV10", "program": "dft", "energy_above_hull_meV_per_atom": 0, "magnetic_order": "none"}, "notes_on_the_results": {"notes": ["The plasma frequency is 2.97 eV at 14° from the normal to the bc plane, 2.84 at 14° from c and 2.81 along b, with a root mean square of 2.88. On their own k-mesh, these sums have 0.20 states per eV and atom at the Fermi level.", "The resistivity times λ is 36.4 × 10⁻¹⁶ Ω m² at 12° from the normal to the bc plane, 40.6 at 12° from c and 40.8 along b, with a harmonic mean of 39.2."]}, "run_times": {"this_property": ["r²SCAN+rVV10 single point with band energies, 5 runs (12 atoms, 135 k-points): from 15 s (bands at 88 k-points) to 34 s (bands at 320 k-points) on 16 vCPUs (AMD EPYC), summing to 2.0 min.", "BoltzTraP2, band interpolation and Boltzmann transport, 3 runs (12 atoms, 3 bands): from 3 s (88 irreducible k-points) to 3 s (553 irreducible k-points) on 4 vCPUs (Intel Xeon), summing to 9 s.", "Together these used 32 vCPU-minutes."]}}